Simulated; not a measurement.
{"formula": "ScWN3", "space_group": "R3c", "property": "point defect", "of": {"defect": "O on N's site"}, "method": {"name": "r²SCAN supercell at one k-point, searched from several starting structures in PBEsol, corrected for its size, and set against HSE06's band edges", "program": "VASP 6.6.1, with our DFT code for the band edges and the permittivity, and pydefect 0.10.1 for the correction"}, "notes": ["Charges from +1 to −1 were calculated, in a supercell of 80 atoms whose images lie 10.6 Å apart. There, at one mean-value k-point, away from Γ, VASP relaxed ten defect structures with PBEsol, and then, with r²SCAN, the best at each charge that the defect held. A relaxation stops, often at its first step in the second functional, once it is predicted to gain under 4 meV more in the first or 8 meV in the second, and that gain is counted. One that runs out of steps may have up to 50 meV left. The size correction (after Kumagai and Oba) uses a static permittivity of 23 to 90 by axis.", "The remaining notes are on the crystal's structure and ground state.", "The gap in r²SCAN is typically 20 to 30% too narrow, by our tests.", "With spin–orbit coupling a gap in r²SCAN is usually too narrow, so it needn't be nearer the real one than the gap without."], "caution": "Some of these results are doubtful; see the notes after them.", "values": {"host_band_gap_eV": 2.44, "stable_charges": [1, 0], "transition_levels": [{"charges": "+1/0", "above_valence_band_eV": 2.44, "below_conduction_band_eV": 0.0, "kind": "shallow donor"}], "formation_energy_with_fermi_level_at_valence_band_top_eV": {"+1": -1.66, "0": 0.78}, "formation_energy_with_fermi_level_in_mid_gap_eV": -0.44, "growth_for_these_energies": {"chemical_potentials_from_elements_at_0_K_eV": {"O": -3.52, "N": 0.0}, "in_equilibrium_with": ["the phases into which the crystal would decompose, in its place", "solid ScN from the Materials Project", "solid Sc₂O₃ from the Materials Project"]}}, "structure": {"cell": {"a": 5.318, "c": 14.16}, "sites": [["Sc", "6a", 0, 0, 0], ["W", "6a", 0, 0, 0.2207], ["N", "18b", 0.0545, 0.3402, 0.2782]], "relaxed_in": "r²SCAN", "starting_structure": "a calculated one from the Alexandria database"}, "ground_state": {"method": "r²SCAN", "program": "our DFT code", "energy_above_hull_meV_per_atom": 49, "magnetic_order": "none"}, "notes_on_the_results": {"notes": ["Aligned by the mean electrostatic potential, HSE06's valence-band top lies 0.42 eV below r²SCAN's, and its conduction-band bottom 0.27 eV above r²SCAN's, whose gap is 1.75 eV with the supercell's settings. These values leave out spin–orbit coupling, which narrows the ground state's gap by 0.11 eV. Unless it is said below, a deep level stays put while those edges move, so its depth changes by that edge's shift.", "The level (+1/0) is shallow: no deeper state of its electron was found by a search that began in PBEsol, and a hydrogen-like model with a calculated band mass of 0.6 free-electron masses binds it by under 0.01 eV.", "At a charge of +1, it has 2 W at 2.02 to 2.40 Å and 2 Sc at 2.14 to 2.22 Å, where N had 2 W at 1.87 to 2.24 Å and 2 Sc at 2.19 to 2.27 Å.", "By these energies the crystal can't form from N₂ at 1000 K and 1 bar (−1.03 eV for N), so, of the growths that its competing phases allow, the one that needs the least of that gas is taken, whether or not it is the best. These energies put the crystal 48 meV per atom above its competing phases of other formulas, so it is taken as level with them, which narrows the chemical potentials' range or fixes them.", "At a charge of −1 the extra electrons spread widely from each of the search's usual starting structures that settled in PBEsol, whose conduction band lies too low. So four distorted starting structures were relaxed again at a k-point where that band lies 0.39 eV higher. None gave a settled structure with those electrons localised in the gap. A DX centre isn't ruled out.", "With the Fermi level less than 1.66 eV above the valence-band top its energy is below zero, so it would form until it had pushed the Fermi level back.", "Only the nearest neighbours are listed, so longer bonds may be left out. HSE06 often makes so wide a gap too narrow, by a few tenths of an eV or, in the widest, by over 2 eV, so levels may lie further from one edge or both than is given, and one just inside the true gap may be missed. The edges' error also passes into the formation energies of charged states, and of those with a shallow or localised carrier."], "on_the_method": {"known_error": "Twenty donors' levels were 0.15 eV from measured ones on average, but the seven deeper than 0.1 eV were 0.4 off and the worst 1.4; formation energies were 0.5 eV off for Schottky and Frenkel pairs, nearly all in halides, and a like calculation of neutral oxygen vacancies was 0.8 eV off."}}, "run_times": {"this_property": ["Our DFT code, r²SCAN single point (10 atoms, 108 k-points): 9 s on 4 vCPUs (AMD EPYC).", "Our DFT code, HSE06 single point with band energies (10 atoms, 108 k-points, bands at 4 k-points): 41 s on 16 vCPUs (AMD EPYC).", "Our DFT code, r²SCAN single point with band energies (10 atoms, 196 k-points, bands at 4 k-points): 10 s on 4 vCPUs (AMD EPYC).", "Our DFT code, r²SCAN DFPT Γ-point phonons, permittivity and Born charges with their ground state (10 atoms, 5×5×5 k-mesh, further k-points of its own for the field's response): 23 s on 16 vCPUs (AMD EPYC).", "pydefect, finite-size charge corrections, 10 runs: 2 to 3 s each on 4 vCPUs, summing to 23 s.", "Its runs, timed or not, include those on the perfect crystal, and any on an element, but not those behind its hull of competing phases."]}}